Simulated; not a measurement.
{"material": "Co(0001) on AlF₃(10−10) (rhombohedral trifluoride structure)", "family": "metal films on oxides and halides", "design": {"metal": "Co(0001)", "substrate": "AlF3(10-10)"}, "interface": "Co(0001) on AlF₃(10−10) (rhombohedral trifluoride structure)", "metal_structure": "hcp", "model": "A clean film on a clean face, at 0 K. It is strained to a common cell with at least six of its atoms to a layer, and never to a smaller one or a multiple of that, even where the two lattices match, so it usually meets the face at many different sites. The work of adhesion is the work to part them, or twice the metal's surface energy if that is less. The contact angle follows from it by the Young–Dupré equation.", "method": "r²SCAN+rVV10 with PAW at 450 eV, in the DFT code. The learned potential PET-MAD searched for the face's reconstruction and the film's placing, and DFT relaxed the lowest that it found, with the ceramic's lower half held and the film's outer layers rigid. There is no dipole correction. Each material's crystal and surface energy, and an insulator's band edges, were calculated once beforehand, and aren't among this design's timed runs.", "check_against_measurements": {"summary": "The work of adhesion was compared with published wetting, mostly read at second hand (Harding 1970, Ogino 1973, Li 1992, Gladkikh 2015, and others). Nearly all is of liquid drops, whose works were divided by 0.78, the median ratio of the liquids' measured tensions to the calculated surface energies. On 46 pairs, changes were 0.73 J/m² off, against 0.84 for predicting none, but changes of substrate alone were no better than predicting none, and Fe, Co and Ni on silica came out about 1 J/m² too low. So the least change is supported only for a change of metal. A single contact angle, fitted to all pairs, does better, at 0.60. Pairs that reacted in the laboratory were left out, though some are allowed here, such as Ti on MgO. The angle was not scored, and the height and the barrier are unchecked. Three pairs that were found later, on Y₂O₃ and BaTiO₃, were missed by 0.4 to 0.6 J/m², and leave those figures nearly as they are. Only 16 of the listed crystals were compared, so the rest are unchecked, as are films of Sb, Bi and compounds.", "properties": {"work of adhesion": {"bar": "missed, with an error in a change of 0.73 J/m² where at most 0.45 was allowed, and 73% of signs right where 80% were needed", "least_change_taken_as_resolved": "0.8 J/m²"}}, "failed": {"a work of adhesion's change between two substrates": "an error in a change of 0.68 J/m², against a bar of 0.45 and 0.60 for predicting no change"}}, "warnings": ["The pair was screened for reactions by a potential with no spin, which can miss this metal's."], "work_of_adhesion_J_per_m2": 0.26, "work_to_part_J_per_m2": 0.26, "work_to_part_before_sides_relax_J_per_m2": 0.32, "work_to_part_by_PET_MAD_J_per_m2": 0.14, "given_back_as_sides_relax_J_per_m2": {"film": 0.01, "ceramic": 0.06}, "contact_angle_degrees": 154, "metal_surface_energy_J_per_m2": 2.55, "ceramic_surface_energy_mean_of_both_faces_J_per_m2": 1.28, "first_layer_above_highest_ceramic_atom_angstrom": 2.4, "first_layer_to_nearest_ceramic_atom": {"Co–F": {"least_angstrom": 2.36, "mean_angstrom": 3.22, "film_atoms": 12, "film_atoms_near_the_least": 2, "near_means_within_angstrom": 0.35}, "Co–Al": {"least_angstrom": 3.6, "mean_angstrom": 4.19, "film_atoms": 12, "film_atoms_near_the_least": 4, "near_means_within_angstrom": 0.35}}, "in_the_top_angstrom_of_a_cell_of_the_bare_face": "2 F", "area_angstrom2": 60.0, "film_principal_strains": [-0.0246, -0.0259], "angle_as_laid_between_film_shortest_in_plane_bond_and_face_shortest_repeat_degrees": 0.0, "k_mesh": [5, 2, 1], "electron_barrier_with_HSE06_edges_eV": 2.99, "ceramic_HSE06_gap_on_its_mesh_eV": 10.71, "barrier_range_over_the_middle_atoms_eV": 1.31, "barrier_definition": "The bulk's HSE06 conduction edge, lined up on the electrostatic potential at the slab's middle atoms, less the slab's r²SCAN+rVV10 Fermi level. The range is the span of those atoms' line-ups. That span is between single sites of a thin, relaxed slab, and isn't the mean's error. In 173 test designs the innermost atoms alone moved the mean by at most about 0.25 eV.", "bulk_HSE06_and_r2SCAN_edges_seconds_on_16_CPUs": 45, "crystals": ["AlF₃ is indexed in R-3c, with a = 4.802 Å, c = 12.491 Å, as DFT relaxed it. It started from the Crystallography Open Database's entry 1000467, which PET-MAD relaxed first."], "structure_relaxed_by_PET_MAD": {"cell_angstrom": [[-1.723, 4.482, 0.0], [-11.66, -4.482, 0.0], [0.0, 0.0, 28.466]], "elements": ["F", "F", "F", "Al", "Al", "F", "F", "F", "F", "F", "F", "Al", "Al", "F", "F", "F", "F", "F", "F", "Al", "Al", "F", "F", "F", "F", "F", "F", "Al", "Al", "F", "F", "F", "F", "F", "F", "Al", "Al", "F", "F", "F", "F", "F", "F", "Al", "Al", "F", "F", "F", "Co", "Co", "Co", "Co", "Co", "Co", "Co", "Co", "Co", "Co", "Co", "Co", "Co", "Co", "Co", "Co", "Co", "Co", "Co", "Co", "Co", "Co", "Co", "Co", "Co", "Co", "Co", "Co", "Co", "Co", "Co", "Co", "Co", "Co", "Co", "Co", "Co", "Co", "Co", "Co", "Co", "Co", "Co", "Co", "Co", "Co", "Co", "Co"], "positions_angstrom": [[-9.545, -3.097, 5.5], [-5.054, 2.615, 5.503], [-7.877, 0.176, 6.797], [-4.026, -1.445, 6.904], [-11.508, 0.614, 6.903], [-1.625, 1.316, 6.797], [-11.884, -1.04, 6.922], [-5.413, -0.468, 6.921], [-6.192, 1.727, 7.905], [-10.993, -3.19, 7.902], [-3.051, -0.632, 8.058], [-0.953, 2.166, 8.077], [-6.809, -0.006, 8.078], [-10.241, 0.665, 8.059], [-7.124, -1.751, 8.369], [-2.355, 3.25, 8.37], [-1.512, 0.986, 9.309], [-8.015, 0.495, 9.309], [-11.724, -1.414, 9.477], [-7.773, -2.988, 9.477], [-1.943, -0.747, 9.477], [-5.545, -0.08, 9.477], [-4.12, 2.014, 9.749], [-9.263, -2.014, 9.749], [-10.15, 0.209, 10.606], [-3.29, -0.228, 10.606], [-7.018, -2.147, 10.954], [-4.804, 0.745, 10.823], [-10.62, -1.527, 10.824], [-2.544, 3.621, 10.955], [-11.03, -3.259, 11.051], [-6.266, 1.76, 11.046], [-5.428, -0.463, 12.001], [-11.895, -1.048, 12.0], [-4.051, 1.612, 12.252], [-11.565, -4.436, 12.294], [-7.453, 2.272, 12.291], [-9.484, -1.663, 12.256], [-8.061, 0.528, 12.486], [-1.529, 0.926, 12.499], [-2.367, 3.253, 13.507], [-7.136, -1.763, 13.507], [-10.891, -3.608, 13.602], [-8.545, -0.819, 13.402], [-2.794, 1.613, 13.402], [-6.397, 2.107, 13.598], [-3.174, 0.705, 14.719], [-9.431, -0.371, 14.712], [-5.565, 1.144, 17.074], [-6.424, 3.371, 17.073], [-7.917, 1.522, 17.08], [-9.433, -0.353, 17.018], [-8.769, 3.758, 17.094], [-10.301, 1.887, 17.094], [-11.827, 0.021, 17.07], [-13.31, -1.836, 17.094], [-12.681, 2.25, 17.075], [-14.174, 0.394, 17.082], [-15.7, -1.475, 17.094], [-16.555, 0.77, 17.017], [-5.336, 2.51, 19.003], [-6.187, 4.754, 18.971], [-7.706, 2.883, 19.004], [-9.222, 1.006, 18.979], [-6.843, 0.645, 19.004], [-10.091, 3.261, 18.98], [-11.596, 1.388, 19.003], [-13.106, -0.475, 19.005], [-10.725, -0.847, 18.971], [-13.964, 1.765, 19.004], [-15.489, -0.097, 18.979], [-14.624, -2.354, 18.98], [-5.551, 1.142, 20.962], [-6.412, 3.383, 20.962], [-7.925, 1.516, 20.962], [-9.437, -0.352, 20.962], [-8.786, 3.756, 20.962], [-10.299, 1.889, 20.962], [-11.811, 0.022, 20.962], [-13.324, -1.846, 20.962], [-12.673, 2.263, 20.962], [-14.185, 0.395, 20.962], [-15.698, -1.472, 20.962], [-16.559, 0.769, 20.962], [-5.334, 2.512, 22.966], [-6.195, 4.752, 22.966], [-7.708, 2.885, 22.966], [-9.22, 1.018, 22.966], [-6.846, 0.644, 22.966], [-10.082, 3.259, 22.966], [-11.594, 1.391, 22.966], [-13.107, -0.476, 22.966], [-10.733, -0.85, 22.966], [-13.968, 1.765, 22.966], [-15.481, -0.103, 22.966], [-14.619, -2.344, 22.966]]}, "structure_relaxed_by_DFT": {"cell_angstrom": [[-1.723, 4.482, 0.0], [-11.66, -4.482, 0.0], [0.0, 0.0, 28.466]], "elements": ["F", "F", "F", "Al", "Al", "F", "F", "F", "F", "F", "F", "Al", "Al", "F", "F", "F", "F", "F", "F", "Al", "Al", "F", "F", "F", "F", "F", "F", "Al", "Al", "F", "F", "F", "F", "F", "F", "Al", "Al", "F", "F", "F", "F", "F", "F", "Al", "Al", "F", "F", "F", "Co", "Co", "Co", "Co", "Co", "Co", "Co", "Co", "Co", "Co", "Co", "Co", "Co", "Co", "Co", "Co", "Co", "Co", "Co", "Co", "Co", "Co", "Co", "Co", "Co", "Co", "Co", "Co", "Co", "Co", "Co", "Co", "Co", "Co", "Co", "Co", "Co", "Co", "Co", "Co", "Co", "Co", "Co", "Co", "Co", "Co", "Co", "Co"], "positions_angstrom": [[-9.545, -3.097, 5.5], [-5.054, 2.615, 5.503], [-7.877, 0.176, 6.797], [-4.026, -1.445, 6.904], [-11.508, 0.614, 6.903], [-1.625, 1.316, 6.797], [-11.884, -1.04, 6.922], [-5.413, -0.468, 6.921], [-6.192, 1.727, 7.905], [-10.993, -3.19, 7.902], [-3.051, -0.632, 8.058], [-0.953, 2.166, 8.077], [-6.809, -0.006, 8.078], [-10.241, 0.665, 8.059], [-7.124, -1.751, 8.369], [-2.355, 3.25, 8.37], [-1.512, 0.986, 9.309], [-8.015, 0.495, 9.309], [-11.724, -1.414, 9.477], [-7.773, -2.988, 9.477], [-1.943, -0.747, 9.477], [-5.545, -0.08, 9.477], [-4.12, 2.014, 9.749], [-9.263, -2.014, 9.749], [-10.155, 0.206, 10.579], [-3.296, -0.231, 10.579], [-7.005, -2.165, 10.928], [-4.805, 0.746, 10.844], [-10.62, -1.53, 10.844], [-2.545, 3.64, 10.929], [-11.04, -3.256, 11.046], [-6.272, 1.747, 11.046], [-5.426, -0.481, 11.982], [-11.904, -1.035, 11.982], [-4.029, 1.616, 12.226], [-11.581, -4.433, 12.307], [-7.463, 2.259, 12.307], [-9.463, -1.655, 12.228], [-8.052, 0.516, 12.49], [-1.528, 0.947, 12.49], [-2.384, 3.236, 13.47], [-7.158, -1.756, 13.47], [-10.887, -3.596, 13.586], [-8.574, -0.813, 13.43], [-2.805, 1.588, 13.427], [-6.386, 2.104, 13.586], [-3.252, 0.493, 14.564], [-9.647, -0.281, 14.554], [-5.565, 1.138, 16.971], [-6.419, 3.372, 16.975], [-7.931, 1.516, 16.973], [-9.44, -0.354, 16.905], [-8.784, 3.751, 16.976], [-10.304, 1.89, 16.998], [-11.822, 0.021, 16.972], [-13.324, -1.845, 16.975], [-12.684, 2.252, 16.972], [-14.187, 0.386, 16.976], [-15.698, -1.483, 16.998], [-16.56, 0.761, 16.908], [-5.336, 2.509, 18.943], [-6.188, 4.754, 18.912], [-7.706, 2.884, 18.94], [-9.216, 1.01, 18.926], [-6.842, 0.644, 18.937], [-10.085, 3.263, 18.928], [-11.596, 1.388, 18.944], [-13.104, -0.478, 18.94], [-10.725, -0.849, 18.912], [-13.964, 1.765, 18.937], [-15.482, -0.098, 18.926], [-14.618, -2.352, 18.929], [-5.559, 1.138, 21.023], [-6.42, 3.379, 21.023], [-7.933, 1.512, 21.023], [-9.445, -0.356, 21.023], [-8.794, 3.752, 21.023], [-10.307, 1.885, 21.023], [-11.819, 0.018, 21.023], [-13.332, -1.85, 21.023], [-12.68, 2.258, 21.023], [-14.193, 0.391, 21.023], [-15.706, -1.476, 21.023], [-16.567, 0.764, 21.023], [-5.342, 2.508, 23.027], [-6.203, 4.748, 23.027], [-7.716, 2.881, 23.027], [-9.228, 1.014, 23.027], [-6.854, 0.64, 23.027], [-10.089, 3.254, 23.027], [-11.602, 1.387, 23.027], [-13.115, -0.48, 23.027], [-10.741, -0.854, 23.027], [-13.976, 1.76, 23.027], [-15.489, -0.107, 23.027], [-14.627, -2.348, 23.027]]}, "run_times": ["search of a film's placings with PET-MAD (96 atoms): 57 s on 16 vCPUs (AMD EPYC).", "r²SCAN+rVV10 relaxation of a slab, 5 runs (48 to 96 atoms): 91 to 704 s each on 16 vCPUs (AMD EPYC, Intel Xeon).", "r²SCAN+rVV10 levels of a slab (96 atoms): 90 s on 16 vCPUs (AMD EPYC)."]}